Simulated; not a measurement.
{"formula": "CaSnS3", "space_group": "R-3", "property": "electric field gradients and quadrupole couplings", "method": {"name": "r²SCAN", "program": "dft", "known_error": "In our tests on 74 crystals, 83 quadrupole couplings of various elements lay typically 10% from the measured ones, and within 25% four times in five, though small ones can be far off."}, "notes": ["The gradients are for atoms at rest. Vzz is the tensor's principal value of largest size. A coupling is the size of eQVzz/h, for the isotope's tabulated quadrupole moment Q (Stone, IAEA, INDC(NDS)-0833, 2021).", "Spin–orbit coupling is left out, which can move the gradients at and beside Sn. In our tests it moved some heavy elements' by next to nothing, and Bi's in Bi₂Se₃ by over half.", "The remaining notes are on the crystal's structure and ground state.", "The gap in r²SCAN is typically 20 to 30% too narrow, by our tests."], "values": {"sites": {"Ca": {"Vzz_1e21_V_per_m2": 0.21, "asymmetry": 0.0, "isotope": "43Ca", "quadrupole_coupling_size_MHz": 0.209, "highest_NQR_line_MHz": 0.045}, "Sn": {"Vzz_1e21_V_per_m2": 0.32, "asymmetry": 0.0}, "S": {"Vzz_1e21_V_per_m2": -10.5, "asymmetry": 0.71, "Vzz_axis": "at 90° to its shortest bond (to Sn)", "isotope": "33S", "quadrupole_coupling_size_MHz": 17.5, "highest_NQR_line_MHz": 9.48}}}, "structure": {"cell": {"a": 6.68, "c": 18.642}, "sites": [["Ca", "6c", 0, 0, 0.1431], ["Sn", "6c", 0, 0, 0.3421], ["S", "18f", 0.0166, 0.3812, 0.9214]], "relaxed_in": "r²SCAN", "starting_structure": "a calculated one from the Open Quantum Materials Database"}, "ground_state": {"method": "r²SCAN", "program": "dft", "energy_above_hull_meV_per_atom": 66, "magnetic_order": "none"}, "notes_on_the_results": {"notes": ["By Löwdin's projections, S's p orbital along the axis of Vzz holds 1.79 electrons, and the two across it 1.49 each on average. These counts move charge from anions to cations, so they compare only between sites with like neighbours, and to about 0.03 electron. In our tests such counts followed large changes of a gradient, but not always those of about 10%."]}, "run_times": {"this_property": ["r²SCAN single point with electric field gradients (10 atoms, 196 k-points): 10 s on 4 vCPUs (AMD EPYC).", "r²SCAN single point (10 atoms, 196 k-points): 20 s on 4 vCPUs (AMD EPYC).", "Together these used 2.0 vCPU-minutes."]}}